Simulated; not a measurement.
{"property": "capture of carriers at a defect's level", "host": "wurtzite AlN", "formula": "AlN", "space_group": "P6_3mc", "defect": "Ga on a site of Al next to a vacancy of N", "symbol": "Ga_Al–v_N", "level": "(+2/+1)", "series": ["Capture at the levels of Ga_Al–v_N in wurtzite AlN", "Capture at the (+2/+1) level of Ga_Al in wurtzite AlN, alone and with a neighbouring defect", "Capture at the (+2/+1) level of v_N in wurtzite AlN, alone and with a neighbouring defect"], "method": "Every value is calculated by DFT, and not measured, in our plane-wave PAW DFT code. Each is under its method's name: the screened hybrid HSE06; DD-r²SCAN, which is r²SCAN with a share of 1/ε∞ = 0.236 of unscreened exact exchange; the middle-range hybrid HISS; or plain r²SCAN, whose gap is too narrow. The cell has 160 sites, on r²SCAN's lattice, with one mean-value k-point and smooth cutoffs centred on 480 eV (HSE06 and HISS) and 510 eV (DD-r²SCAN and r²SCAN). Each charge's start came from a search of many sites, shapes and spins in r²SCAN and HSE06, on an earlier build. HSE06 relaxed those starts. To find two states that a downhill path joins, one charge's structure is then given the other charge and relaxed. Each method relaxed both states at those spins, and followed each along the line through the minima, with closed shells kept unpolarised. Lower electronic states were searched for at both minima's structures, and not at the other points. The points take a looser SCF tolerance than the default, which moved a test's energy by under 0.2 meV. Where the carrier leaves its orbital on the defect, the difference of the two curves is extended as a straight line. Levels have Kumagai and Oba's correction (Phys. Rev. B 89, 195205), and count from that method's own band edges. The ions beyond the cell are added, as a second vibration that a point charge displaces, to the relaxation energies, Huang–Rhys factors, light, barriers and cross-sections. Cross-sections follow Alkauskas, Yan and Van de Walle (Phys. Rev. B 90, 075202), on each method's anharmonic curves. All take HSE06's electron–phonon coupling with the bands within 26 meV of the edge, uncorrected for the cell's charge, and a point charge's Sommerfeld factor at HSE06's harmonic mean mass. That analysis is by our own code. There is no spin–orbit coupling, dispersion term, vibrational entropy or narrowing of the gap by vibrations.", "lab_check": {"result": "This kind missed most of the marks that were set before it was compared with measurements. Only its levels passed. The figures are HSE06's, mostly for Si, Ge and GaN, and no gate oxide or silicon nitride was checked.", "levels": "Passed in HSE06 and DD-r²SCAN, and missed in the other two. 55 of 57 were found, and missed by 0.13 eV on average (10% of the gap), and by up to 0.67. DD-r²SCAN's missed by 0.13, HISS's by 0.18 and r²SCAN's by 0.28. Differences within a host missed by 0.14 eV, which is 90% of their mean size, though those over 0.2 eV had the right sign in 93% of pairs. The only three in oxides (Ga₂O₃ and ZnO) were all about 0.4 eV too shallow (34 to 71% of their depth). HSE06's gaps of GaN and AlN are 8% too narrow, and the other hybrids' 5 to 16% too wide. Oxides' gaps may be further off.", "relaxation_energies": "Missed. 20 were too large by 0.17 eV on average (53% of the measured mean), as an offset and not a factor, and the other hybrids' were larger still. In GaN about 0.07 eV of that comes from how the measured ones are defined. Changes within a host were good to 28%, and those over 0.1 eV had the right sign in 96% of pairs. Ten phonon energies were 37% too low, largely as they leave out the ions beyond the cell.", "light": "Missed. All 16 energies were too low, by 0.45 eV on average (17%; DD-r²SCAN's missed by 12% and HISS's by 11%) and by up to 1.3 in ZnO, though changes over 0.2 eV within a host all had the right sign. Ten widths in GaN were within 11% on average, but their order was unreliable.", "cross_sections": "Missed badly. 30 of 44 got a value. The 16 that release under three times their relaxation energy were off by a median factor of 10, and by up to 10⁵. The other 14 were off by a median factor of about 6,000, and by up to 10¹⁰ or more, nearly all too low, as were all 7 at attractive centres.", "barriers": "Missed. The cross-sections' own had a value for only 11, which missed by 0.02 eV on average, or as much as their size. Of the 16 classical barriers on the curves, 8 were under 0.1 eV, and the rest were 0.12 to 2.3 eV. So a high barrier or a small cross-section here doesn't show that the real capture is slow."}, "known_error": "A random sample, of 69 levels of 25 defects, was repeated in HSE06 in a cell about twice as large, at one k-point. In gaps over 2 eV the levels moved by 0.3% of the gap on average, the relaxation energies by 1.5% of their mean and the barriers by 5% of theirs. In narrower gaps those were 1.3%, 7% and 27%, the last mostly in a few cases. Cross-sections typically moved under twofold, but at worst by over 10⁵ (in Ge). By the later, fuller set of those repeats, about one in nine distances between the minima, and one in seven Huang–Rhys factors, moved by 10% or more. Searching 26 crossings in all coordinates changed their barriers by about 20% of their mean, and lowered 5 by over 0.1 eV. In a small cell, VASP's HSE06 repeated 172 sums of the two relaxation energies to 0.3% of their mean in the wider gaps, and to 0.5% in the narrower. In one more it ended in another electronic state, and was 55% higher. A barrier that rests on an extended curve is rough. Searching 61 defects again, with three times the random moves, found a lower state at 7 of their 183 stable charges (4%).", "definitions": "Q is the mass-weighted distance along the straight line from the higher charge's minimum (x = 0) to the lower's (x = 1). A charge's relaxation energy is its energy at the other's structure above its own minimum. Its phonon energy is from the cell's curvature along Q about that minimum, and its Huang–Rhys factor counts the phonons in its relaxation. A barrier on the curves is the least classical energy at which the two states meet, with the carrier at its band's edge. Tunnelling or a crossing off the line can make a real activation energy far lower, and a repulsive centre's field adds to it. Marcus's is (released − λ)²/4λ, for the mean relaxation energy λ, where the two are within twofold. A capture is inverted if it releases more than the final charge's relaxation energy. Light's energies are vertical ones, between the level and that band's edge. They're given where they lie in the gap and both charges keep the carrier on the defect, and don't show that it glows. A width is at half height, for a Gaussian. It takes one vibration along the line for all those in the cell, and so is narrower than they would give wherever soft and stiff ones both take part. A cross-section is for direct capture by many phonons alone, into one final structure, and is the coefficient over √(3kT/m), with the density-of-states mass. It leaves out capture through excited or hydrogen-like states, other vibrations, Auger capture and light, so a real one can be far larger. The carrier is taken to be in its band, though many oxides trap holes by themselves. A host's atom between the sites, with an empty site beside it, has sometimes just swung aside by about 1 Å, with its bonds whole. A small v is a vacancy.", "band_gap_eV": {"HSE06": 5.59, "DD-r²SCAN": 6.65, "HISS": 6.62, "r²SCAN": 4.91}, "level_above_valence_band_eV": {"HSE06": 0.85, "DD-r²SCAN": 1.42, "HISS": 1.38, "r²SCAN": 0.31}, "distance_between_the_minima_u½Å": {"HSE06": 3.06, "DD-r²SCAN": 3.15, "HISS": 3.14, "r²SCAN": 3.0}, "longest_move_of_an_atom_Å": {"HSE06": 0.39, "DD-r²SCAN": 0.41, "HISS": 0.39, "r²SCAN": 0.37}, "part_of_each_relaxation_energy_from_ions_beyond_the_cell_eV": 0.2, "states": [{"charge": 2, "net_spin_μB": 1, "structure_in_HSE06": "One Ga lies on a 4-fold site of Al, with 3 N at 1.89 to 1.90 Å. A 4-fold site of N is empty, 2.03 Å from the Ga.", "relaxation_energy_eV": {"HSE06": 1.05, "DD-r²SCAN": 1.12, "HISS": 1.18, "r²SCAN": 0.95}, "phonon_energy_meV": {"HSE06": 27, "DD-r²SCAN": 27, "HISS": 28, "r²SCAN": 26}, "Huang_Rhys_factor": {"HSE06": 34.0, "DD-r²SCAN": 36.0, "HISS": 37.0, "r²SCAN": 31.0}}, {"charge": 1, "net_spin_μB": 0, "structure_in_HSE06": "One Ga lies on a 4-fold site of Al, with 3 N at 1.95 to 1.96 Å. A 4-fold site of N is empty, 1.80 Å from the Ga.", "relaxation_energy_eV": {"HSE06": 1.2, "DD-r²SCAN": 1.24, "HISS": 1.29, "r²SCAN": 1.15}, "phonon_energy_meV": {"HSE06": 33, "DD-r²SCAN": 33, "HISS": 34, "r²SCAN": 33}, "Huang_Rhys_factor": {"HSE06": 32.0, "DD-r²SCAN": 33.0, "HISS": 34.0, "r²SCAN": 30.0}}], "electron_capture": {"reaction": "Ga_Al–v_N(+2) + e⁻ → Ga_Al–v_N(+1)", "centre": "attractive", "energy_released_eV": {"HSE06": 4.75, "DD-r²SCAN": 5.23, "HISS": 5.24, "r²SCAN": 4.59}, "barrier_on_the_curves_eV": {"HSE06": "over 2.5", "DD-r²SCAN": "over 2.5", "HISS": "over 2.5", "r²SCAN": "over 2.5"}, "Marcus's_barrier_eV": {"HSE06": "over 2.5", "DD-r²SCAN": "over 2.5", "HISS": "over 2.5", "r²SCAN": "over 2.5"}, "emitted_light_eV": {"HSE06": 3.54, "DD-r²SCAN": 3.98, "HISS": 3.95, "r²SCAN": 3.44}, "its_width_at_0_K_eV": {"HSE06": 0.53, "DD-r²SCAN": 0.53, "HISS": 0.54, "r²SCAN": 0.52}, "absorbed_light_that_frees_the_carrier_eV": {"DD-r²SCAN": 6.35, "HISS": 6.42}, "doubts_on_the_cross_section": "In HSE06 the capture releases over three times its relaxation energy, where one vibration gives far too little, and other routes usually take over. An attractive centre often captures much faster through its hydrogen-like states.", "direct_multiphonon_cross_section_at_300_K_cm²": {"HSE06": "under 1e-24", "DD-r²SCAN": "under 1e-24", "HISS": "under 1e-24", "r²SCAN": "under 1e-24"}, "in_HSE06": {"coupling_eV_per_u½Å": 0.076, "coupling_taken_at": "Ga_Al–v_N(+1)", "Sommerfeld_factor_at_300_K": 22.0}}, "hole_capture": {"reaction": "Ga_Al–v_N(+1) + h⁺ → Ga_Al–v_N(+2)", "centre": "repulsive", "energy_released_eV": {"HSE06": 0.85, "DD-r²SCAN": 1.42, "HISS": 1.38, "r²SCAN": 0.31}, "barrier_on_the_curves_eV": {"HSE06": 0.01, "DD-r²SCAN": 0.03, "HISS": 0.01}, "Marcus's_barrier_eV": {"HSE06": 0.02, "DD-r²SCAN": 0.01, "HISS": 0.0, "r²SCAN": 0.13}, "emitted_light_eV": {"DD-r²SCAN": 0.3, "HISS": 0.2}, "absorbed_light_that_frees_the_carrier_eV": {"HSE06": 2.05, "DD-r²SCAN": 2.67, "HISS": 2.67, "r²SCAN": 1.46}, "doubts_on_the_cross_section": "The coupling along the line is very weak, as it is where symmetry forbids it, so other vibrations, or a band just past the edge, may carry the capture.", "direct_multiphonon_cross_section_at_300_K_cm²": {"HSE06": 2.8e-20, "DD-r²SCAN": 2.3e-20, "HISS": 3.2e-20, "r²SCAN": 3.5e-22}, "its_range_among_the_hybrids_in_decades": 0.1, "in_HSE06": {"coupling_eV_per_u½Å": 0.0012, "coupling_taken_at": "Ga_Al–v_N(+2)", "Sommerfeld_factor_at_300_K": 0.0011, "coefficient_at_300_K_cm³_per_s": 2.6e-13, "cross_section_cm²": {"150 K": 3.9e-21, "450 K": 6.4e-20}, "its_activation_energy_near_300_K_eV": 0.06}}, "agreement_between_methods": {"the_level_lies": {"in the gap's lower half": "HSE06, DD-r²SCAN, HISS and r²SCAN"}, "the_lower_barrier_on_the_curves_is": {"the hole's": "HSE06, DD-r²SCAN, HISS and r²SCAN"}, "the_electron's_capture_is": {"inverted": "HSE06, DD-r²SCAN, HISS and r²SCAN"}, "the_hole's_capture_is": {"not inverted": "HSE06 and r²SCAN", "inverted": "DD-r²SCAN and HISS"}, "range_of_λ_among_the_hybrids_as_percent_of_its_mean": 9}, "atoms_in_HSE06": {"orbital_that_takes_the_carrier": "By Löwdin's projections at x = 0.5 and one k-point, which can make like atoms differ, it has 21% on Ga1 (mostly p), 14% on Al1 (mostly p), 14% on Al2 (mostly p) and 8% on Al3 (mostly p), and 3% on the half of the atoms that is furthest from the defect.", "bonds_and_near_distances_that_change_most_Å_from_+2_to_+1": ["Al3–Ga1 3.634 → 3.126", "Al2–Al3 3.690 → 3.265", "Al1–Al3 3.691 → 3.268", "Al4–N6 1.981 → 1.918", "N1–Ga1 1.891 → 1.946", "N2–Ga1 1.893 → 1.947", "N3–Ga1 1.904 → 1.957", "N4–Al2 1.831 → 1.860", "N5–Al1 1.832 → 1.861"], "shortest_distances_between_a_vacancy's_neighbours_Å": ["Al–Ga 3.39 → 3.09 (3.11 in the perfect crystal)", "Al–Ga 3.39 → 3.09 (3.11 in the perfect crystal)", "Al–Al 3.46 → 3.24 (3.11 in the perfect crystal)", "Al–Ga 3.63 → 3.13 (3.07 in the perfect crystal)", "Al–Al 3.69 → 3.27 (3.07 in the perfect crystal)", "Al–Al 3.69 → 3.27 (3.07 in the perfect crystal)"], "columns": "atom | place at x = 0, in Å from the defect's middle | move to x = 1, in Å | moments at x = 0 and 1, in μB | Bader charges likewise", "nearest_atoms": ["Ga1 | -0.83 0.48 0.32 | 0.18 -0.11 -0.07 | 0.19 0.00 | 1.30 0.80", "N1 | -0.71 2.25 -0.35 | 0.00 -0.02 0.01 | 0.03 0.00 | -2.23 -2.26", "N2 | -2.30 -0.51 -0.35 | 0.01 0.00 0.01 | 0.03 0.00 | -2.23 -2.26", "N3 | -0.71 0.41 2.22 | 0.01 0.00 -0.02 | 0.04 0.00 | -2.23 -2.27", "Al1 | 2.56 0.52 0.34 | -0.11 -0.06 -0.04 | 0.16 0.00 | 2.25 2.22", "Al2 | 0.83 -2.48 0.34 | -0.01 0.13 -0.04 | 0.16 0.00 | 2.25 2.22", "Al3 | 0.83 -0.48 -2.77 | -0.01 0.01 0.39 | 0.06 0.00 | 2.43 2.31", "N4 | 2.38 -3.17 -0.33 | -0.01 0.01 0.01 | 0.02 0.00 | -2.48 -2.48", "N5 | 3.93 -0.48 -0.33 | -0.01 0.00 0.01 | 0.02 0.00 | -2.48 -2.48", "N6 | 0.83 -0.48 -5.19 | 0.00 0.00 -0.09 | 0.00 0.00 | -2.50 -2.48", "Al4 | 0.83 -0.48 -7.17 | 0.00 0.00 -0.02 | 0.00 0.00 | 2.48 2.48"]}, "curves_in_HSE06": {"columns": "x | Q in u½Å | the cell's energy in eV above its own minimum, of Ga_Al–v_N(+2) | of Ga_Al–v_N(+1). Brackets mark a point that the curve leaves out, as one charge's electrons are changing their state there or before it, and a dash one that wasn't obtained.", "points": ["-1.54 | -4.71 | 2.705 | 6.051", "-1.22 | -3.75 | 1.476 | 4.428", "-0.85 | -2.62 | 0.637 | 3.063", "-0.42 | -1.28 | 0.142 | 1.875", "0.00 | 0.00 | 0.000 | 1.003", "0.25 | 0.77 | 0.050 | 0.595", "0.50 | 1.53 | 0.202 | 0.279", "0.75 | 2.30 | 0.465 | 0.074", "1.00 | 3.06 | 0.846 | 0.000", "1.35 | 4.13 | (1.574) | 0.164", "1.66 | 5.08 | (2.102) | 0.624", "1.96 | 6.01 | – | 1.424", "2.27 | 6.95 | – | 2.628"]}, "host_crystal": {"primitive_cell_Å": ["3.1071 0.0000 0.0000", "-1.5536 2.6908 0.0000", "0.0000 0.0000 4.9789"], "supercell_matrix": [[-4, 0, 0], [1, -2, 2], [2, 5, 0]], "nearest_image_Å": 12.4, "means_over_directions_in_r²SCAN": {"optical_permittivity": 4.24, "static_permittivity": 8.23, "mean_longitudinal_optical_phonon_meV": 113}, "masses_of_one_band_and_valley_in_HSE06": {"electron": {"density_of_states": 0.3, "harmonic_mean": 0.3}, "hole": {"density_of_states": 1.6, "harmonic_mean": 0.64}}}, "run_times": ["HSE06 relaxation and search for lower electronic states in our DFT code, 3 runs (159 atoms): 15 to 19 s each on one H100.", "HSE06 in our DFT code: both charges' relaxations, the points of both curves, and the searches for lower electronic states (159 atoms): 112 s on one H100.", "HSE06 relaxation of the perfect supercell, and band edges in the primitive cell, in our DFT code (160 atoms): 16 s on one H200.", "HSE06 electron–phonon couplings with the band edges in our DFT code (159 atoms): 81 s on one H100.", "DD-r²SCAN in our DFT code: both charges' relaxations, the points of both curves, and the searches for lower electronic states (159 atoms): 136 s on one H100.", "DD-r²SCAN relaxation of the perfect supercell, and band edges in the primitive cell, in our DFT code (160 atoms): 17 s on one H200.", "HISS in our DFT code: both charges' relaxations, the points of both curves, and the searches for lower electronic states (159 atoms): 141 s on one H100.", "HISS relaxation of the perfect supercell, and band edges in the primitive cell, in our DFT code (160 atoms): 34 s on one H200.", "r²SCAN in our DFT code: both charges' relaxations, the points of both curves, and the searches for lower electronic states (159 atoms): 561 s on 32 vCPUs (Intel Xeon 6975P-C).", "r²SCAN relaxation of the perfect supercell, and band edges in the primitive cell, in our DFT code (160 atoms): 12 s on one H200."]}